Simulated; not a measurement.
{"formula": "Sc5Mg2NiPd2", "space_group": "P4/mbm", "property": "relaxed structure and formation energy", "method": {"name": "r²SCAN", "program": "dft", "known_error": "On alloys and other crystals with few anions or none in our tests, it missed measured formation enthalpies by 0.05 eV per atom and volumes by 1.5% on average. Its competing phases and elements may have used any of our builds. Put on one zero, their energies agreed within 0.13 meV per atom in nine of ten, but about one magnetic run in fifty ended in another state."}, "notes": ["A learned potential took the relaxation's first steps, and DFT finished it. No distortion of lower symmetry was looked for, except any that an order of spins or orbitals brings, so the crystal may be unstable against one.", "The hull is built from a list of measured and predicted phases of these elements, in the same method. Most of those were relaxed by a learned potential and then loosely by DFT, which in a few left the potential's cell as it was.", "In our tests the cohesive energies of 22 transition metals missed by 0.4 eV per atom on average, and a compound carries its elements' errors in proportion.", "The states at the Fermi level are averaged over about 0.1 eV.", "A label such as Sc1 counts that element's sites, in the structure's order.", "Our list of phases has no other structure of this formula, so none was compared."], "values": {"formation_energy_eV_per_atom": -0.46, "energy_above_hull_meV_per_atom": 37, "cohesive_energy_eV_per_atom": 4.1, "band_gap_eV": 0.0, "states_at_fermi_level_per_eV_per_atom": 0.73, "unenhanced_sommerfeld_coefficient_mJ_per_K2_per_mol_of_atoms": 1.71, "density_g_per_cm3": 4.44, "volume_Å3_per_atom": 20.37, "magnetic_order": "none", "dimensions_of_bonding": 3, "is_polar": false, "nearest_neighbours_Å": {"Sc–Pd": 2.68, "Sc–Ni": 2.74, "Mg–Pd": 2.97}, "neighbours": {"Sc1": "4 Pd at 2.68 Å, 4 Mg at 3.24 Å and 6 Sc (2 at 3.28 and 4 at 3.54 Å)", "Sc2": "2 Pd at 2.70 Å, 2 Ni at 2.74 Å, 5 Sc (2 at 3.11, 2 at 3.28 and 1 at 3.54 Å) and 4 Mg (2 at 3.35 and 2 at 3.46 Å)", "Mg": "3 Pd (1 at 2.97 and 2 at 3.50 Å), 10 Sc (2 at 3.24, 4 at 3.35 and 4 at 3.46 Å) and 2 Mg at 3.28 Å", "Ni": "8 Sc at 2.74 Å [cube]", "Pd": "6 Sc (2 at 2.68 and 4 at 2.70 Å), 3 Mg (1 at 2.97 and 2 at 3.50 Å) and 2 Pd at 3.28 Å"}, "shortest_distances_of_other_pairs_Å": {"Ni–Ni": 3.28}, "lowest_mixture_of_other_formulas": [{"formula": "Sc5Mg4Pd2", "space_group": "Pbam", "share_of_atoms": 0.489, "formation_energy_eV_per_atom": -0.387, "structure_is_by_analogy": true}, {"formula": "ScNi", "space_group": "Pm-3m", "share_of_atoms": 0.2, "formation_energy_eV_per_atom": -0.466, "structure_is_from": "the Materials Project"}, {"formula": "Sc2Pd", "space_group": "Fd-3m", "share_of_atoms": 0.2, "formation_energy_eV_per_atom": -0.662, "structure_is_from": "the Materials Project"}, {"formula": "Sc2MgPd2", "space_group": "P4/mbm", "share_of_atoms": 0.111, "formation_energy_eV_per_atom": -0.738, "structure_is_from": "OQMD"}], "energy_above_that_mixture_meV_per_atom": 37}, "structure": {"cell": {"a": 11.14, "c": 3.282}, "sites": [["Sc", "2c", 0, 0.5, 0.5], ["Sc", "8j", 0.0606, 0.188, 0.5], ["Mg", "4g", 0.1773, 0.6773, 0], ["Ni", "2a", 0, 0, 0], ["Pd", "4g", 0.3657, 0.8657, 0]], "relaxed_in": "r²SCAN", "before_relaxation": {"source": "a calculated one from the Alexandria database", "space_group": "P4/mbm", "cell": {"a": 11.109, "c": 3.349}, "sites": [["Sc", "2c", 0, 0.5, 0.5], ["Sc", "8j", 0.0621, 0.1873, 0.5], ["Mg", "4g", 0.1761, 0.6761, 0], ["Ni", "2a", 0, 0, 0], ["Pd", "4g", 0.3654, 0.8654, 0]]}}, "notes_on_the_results": {"notes": ["The formation energy is relative to hcp Sc (ferromagnetic in r²SCAN, unlike the real metal; the moments lower that metal by about 40 meV per Sc atom), hcp Mg, ferromagnetic fcc Ni and fcc Pd (ferromagnetic in r²SCAN, unlike the real metal; the moments lower that metal by about 10 meV per Pd atom).", "No lower state came from starting with parallel or opposed spins."]}, "run_times": {"relaxation_and_ground_state": ["The learned potential PET-OMat, first guess at the structure, which DFT may not use (20 atoms): 11 s on 4 vCPUs (AMD EPYC).", "r²SCAN single point, 2 runs (20 atoms): 13 s (108 k-points, light settings) and 42 s (20 k-points, spin-polarised) on 4 vCPUs.", "r²SCAN single point, 10 runs: from 12 s (20 atoms, 108 k-points, spin-polarised, light settings) to 63 s (40 atoms, 54 k-points, spin-polarised, light settings) on 16 vCPUs (Intel Xeon), summing to 4.8 min.", "r²SCAN relaxation, 2 runs (20 atoms, 4 steps): 22 s (256 k-points) and 25 s (108 k-points) on 16 vCPUs (Intel Xeon).", "r²SCAN single point with band energies (20 atoms, 108 k-points, bands at 84 k-points): 12 s on 16 vCPUs (AMD EPYC).", "Together these used 97 vCPU-minutes."]}}